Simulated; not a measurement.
{"formula": "Na4MgGe2Se6", "space_group": "C2", "property": "lattice thermal conductivity", "of": {"temperature_K": 600}, "method": {"name": "the phonons' Boltzmann equation with three-phonon, four-phonon and isotope scattering, and wave-like tunnelling between branches, on forces from r²SCAN", "program": "The DFT code, phono3py 4.13 and FourPhonon 1.3, with our own scripts for the force constants", "known_error": "In our tests near 300 K, some in PBEsol, crystals that were too anharmonic for this method or had imaginary modes came out at 0.3 to 4 times the measured value."}, "notes": ["The crystal is taken as perfectly ordered, and any mixing of its elements on one kind of site, as in a solid solution, would usually lower the conductivity, and greatly if their masses differ widely.", "An element's sites are numbered in the order in which the structure lists them.", "Wavevectors q are in the reciprocal axes of the conventional cell.", "The remaining notes are on the crystal's structure and ground state.", "The gap in r²SCAN is typically 20 to 30% too narrow, by our tests."], "caution": "Some of these results are doubtful; see the notes after them.", "values": {"conductivity_W_per_m_K": null}, "structure": {"cell": {"a": 7.74, "b": 11.987, "c": 7.103, "beta": 106.85}, "sites": [["Na", "2a", 0, 0, 0], ["Na", "2a", 0, 0.3093, 0], ["Na", "2a", 0, 0.6753, 0], ["Na", "2b", 0, 0.8465, 0.5], ["Mg", "2b", 0, 0.485, 0.5], ["Ge", "4c", 0.1627, 0.1617, 0.5562], ["Se", "4c", 0.2255, 0.504, 0.2507], ["Se", "4c", 0.2292, 0.6507, 0.7207], ["Se", "4c", 0.2326, 0.3313, 0.7354]], "relaxed_in": "r²SCAN", "starting_structure": "a calculated one from the Materials Project"}, "ground_state": {"method": "r²SCAN", "program": "dft", "energy_above_hull_meV_per_atom": 0, "magnetic_order": "none"}, "notes_on_the_results": {"notes": ["The conductivity isn't settled, since in displacements as large as thermal motion's at 600 K the cubic forces are 30.3% of the harmonic ones, and we trust force constants of the lattice at rest only up to 30%. The fitted force constants give no imaginary phonon.", "Its phonons' widths are on average 13.2% of their frequencies, where we trust this perturbation theory only up to 8%. Without four-phonon scattering, whose calculated rates are unsure once they are so high, the mean width would be 6.0%. The solution itself came to 0.58 W/(m K), as a mean over directions. That and the figures below may be far off, and count as no values. In our tests, crystals that were too anharmonic mostly came out at 0.4 to 0.9 times their measured conductivities, but CuI at 4 times. The force constants were fitted to the forces in 142 randomly displaced supercells, with Born charges found by perturbation theory with r²SCAN.", "By direction, the solution came to 0.67 W/(m K) along a, 0.59 along b and 0.50 along c, and its principal values are 0.49, 0.59 and 0.67. The lowest lies along the normal to a and b.", "The heat capacity is 1.69 MJ/(m³ K). In displacements as large as classical thermal motion's, the cubic forces are 30% of the harmonic ones. The strongest bonds set that figure, which says little of a loosely held atom. Over all the modes, most of which carry little heat, the phonons' widths are on average 13.2% of their frequencies, and would be 6.0% without four-phonon scattering. Four-phonon collisions make 17% of the scattering of those that carry the heat.", "Half of the heat is carried by phonons below 38 cm⁻¹, and nine tenths below 77, in a spectrum that reaches 322 and whose widest gap runs from 245 to 272. Half is carried by free paths of over 6.1 nm, in modes that hold 0.87% of the heat capacity. Half is carried by phonons that are faster than 2.0 km/s, and half by those that live longer than 2.8 ps. These medians follow whichever modes still carry the heat, so more scattering can raise them.", "By frequency, in steps of 20 cm⁻¹ from zero, the shares of the heat are 15, 38, 30, 7, 3 and 1%, with 5% above 120. By branch, counted from the lowest at each wavevector, the first 6 carry 30, 24, 30, 2, 2 and 1%, and the other 33 together 10%.", "These are the 8 modes with the largest shares of the heat on this mesh of 630 wavevectors, each with its number of equivalent wavevectors, its frequency, speed and lifetime, and their joint share: branch 3 at q = (1/7, 0, 0), ×2, 26 cm⁻¹, 3.9 km/s, 11 ps, 4.0%; branch 3 at q = (0, 0, 1/9), ×2, 19 cm⁻¹, 3.5 km/s, 12 ps, 2.9%; branch 3 at q = (0, 1/5, 0), ×2, 22 cm⁻¹, 3.9 km/s, 7.7 ps, 2.5%; branch 2 at q = (1/7, 0, −1/9), ×2, 16 cm⁻¹, 2.1 km/s, 18 ps, 1.9%; branch 3 at q = (1/7, 1/5, −1/9), ×4, 33 cm⁻¹, 3.5 km/s, 3.6 ps, 1.7%; branch 3 at q = (1/7, 1/5, 0), ×4, 33 cm⁻¹, 3.7 km/s, 3.1 ps, 1.6%; branch 2 at q = (1/7, 1/5, 0), ×4, 20 cm⁻¹, 2.3 km/s, 7.4 ps, 1.5%; branch 1 at q = (1/7, 0, −1/9), ×2, 14 cm⁻¹, 2.0 km/s, 16 ps, 1.4%. The modes nearest Γ also stand for the longer waves that the mesh misses, so their shares, and those of the lowest frequencies, depend on the mesh. The four-phonon rates are sampled at random, so the lifetime and share of a mode that is scattered mostly that way can be far off.", "It would be 15% higher without four-phonon scattering, the same with one isotope of each element, and the same by relaxation times. Tunnelling between modes gives 41% of it, or 0.24 W/(m K), which is left out of the shares of the heat above. Our own correction for the longest sound waves, which phono3py's mesh samples poorly, gives 8% of the conductivity. In grains of 100 nm, whose walls scatter every phonon, it is 0.55 W/(m K), or 95% as much. That includes 0.24 W/(m K) of tunnelling, which was calculated again with the walls' scattering added to the modes' widths. Of the heat in those grains, tunnelling aside, half is carried below 40 cm⁻¹ and nine tenths below 83, and the lowest three branches carry 82%. With tunnelling, the conductivity within such a grain is 0.63 W/(m K) along a, 0.56 along b and 0.47 along c. Tunnelling isn't calculated again for the mean values without four-phonon scattering and with one isotope of each element, but is held at 0.24 W/(m K).", "By the fitted force constants, the lowest optical mode at Γ is 73 cm⁻¹, with 88% of its kinetic energy on Se (59% on Se1 and 25% on Se2); and the lowest mode of the waves that double the cell, at q = (0, 0, 1/2), is 36 cm⁻¹, moving the atoms mostly along b, with 68% of its kinetic energy on Se (29% on Se2 and 20% on Se3) and 24% on Ge. Under 40 cm⁻¹ the fit can be off by tens of cm⁻¹, and can hide a weak instability. A mode can be low because its atoms are heavy, so these shares needn't show which atom is held most loosely.", "At 600 K its phonons are strongly damped. Heat then also shifts their frequencies, which is left out, and can change the value by a third or more.", "A separate calculation of its harmonic spectrum, by frozen waves, found no imaginary mode at its own wavevectors."]}, "run_times": {"this_property": ["Drawing of randomly displaced supercells: 2 s on 4 vCPUs (AMD EPYC).", "r²SCAN single point, 142 runs: from 5 s (39 atoms, 2×2×2 k-mesh) to 54 s (65 atoms, 9 k-points) on 16 vCPUs, summing to 31 min.", "r²SCAN single point, 4 runs (39 atoms, 6 k-points): 12 to 29 s each on 4 vCPUs, summing to 97 s.", "r²SCAN DFPT permittivity and Born charges with their ground state (13 atoms, 48 k-points, further k-points of its own for the field's response): 32 s on 16 vCPUs (AMD EPYC).", "phono3py and FourPhonon, phonon Boltzmann transport with three-phonon scattering and randomly sampled four-phonon processes, after a fit of force constants to given forces (13 atoms, 630 three-phonon q-points): 8.0 min on 16 vCPUs (Intel Xeon).", "Together these used 11 vCPU-hours."]}}